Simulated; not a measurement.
{"formula": "KSnSbTe3", "space_group": "P2_1/m", "property": "Mössbauer parameters", "of": {"nucleus": "121Sb"}, "method": {"name": "r²SCAN+rVV10", "program": "dft", "known_error": "In our tests its isomer shifts missed 16 measured ones by 0.5 mm/s on average, and its quadrupole couplings missed 83 measured ones of various elements, three of them Sb's, by 10% in the median."}, "notes": ["The parameters are for atoms at rest. Velocities are for the γ ray of 37.13 keV. The coupling is eQVzz, for the ground level's tabulated quadrupole moment Q of −543 mb (Stone, IAEA, INDC(NDS)-0833, 2021).", "The isomer shift is against InSb, from the density at the nucleus by a straight line that is fitted to the measured shifts of 16 sites. In our tests that line put InSb itself at +0.47 mm/s, and not at zero. How well it ranks similar crystals hasn't been tested.", "Spin–orbit coupling is left out, which can move the gradients at and beside Sn, Sb and Te. In our tests it moved some heavy elements' by next to nothing, and Bi's in Bi₂Se₃ by over half.", "The remaining notes are on the crystal's structure and ground state.", "Without spin–orbit coupling, a narrow gap in r²SCAN+rVV10 of a compound of Sb, Te, Hg or Tl can be too wide as well as too narrow.", "With spin–orbit coupling a gap in r²SCAN+rVV10 is usually too narrow, so it needn't be nearer the real one than the gap without."], "values": {"sites": {"Sb": {"isomer_shift_mm_per_s": -7.02, "quadrupole_coupling_mm_per_s": 1.22, "Vzz_1e21_V_per_m2": -2.78, "asymmetry": 0.69, "Vzz_axis": "at 21° to its shortest bond (to Te)"}}}, "structure": {"cell": {"a": 9.112, "b": 4.369, "c": 11.526, "beta": 108.27}, "sites": [["K", "2e", 0.2283, 0.25, 0.2769], ["Sn", "2e", 0.1288, 0.25, 0.5526], ["Sb", "2e", 0.6363, 0.25, 0.1539], ["Te", "2e", 0.1103, 0.25, 0.796], ["Te", "2e", 0.6104, 0.25, 0.8925], ["Te", "2e", 0.6445, 0.25, 0.4313]], "relaxed_in": "r²SCAN+rVV10", "starting_structure": "a calculated one from the Alexandria database"}, "ground_state": {"method": "r²SCAN+rVV10", "program": "dft", "energy_above_hull_meV_per_atom": 24, "magnetic_order": "none"}, "notes_on_the_results": {"notes": ["By Löwdin's projections, Sb's valence shell holds 1.96 s and 2.63 p electrons, of which the p orbital along the axis of Vzz holds 0.88 electrons, and the two across it 0.87 each on average. These counts move charge from anions to cations, so they compare only between sites with like neighbours, and to about 0.03 electron. In our tests an imbalance of under 0.2 electron followed the gradient poorly. In a few test crystals an s electron was worth about −19 mm/s of shift, and a p electron +1."]}, "run_times": {"this_property": ["r²SCAN+rVV10 single point with electric field gradients (12 atoms, 96 k-points): 18 s on 16 vCPUs (Intel Xeon).", "r²SCAN+rVV10 single point (12 atoms, 96 k-points): 19 s on 16 vCPUs (Intel Xeon).", "Together these used 9.9 vCPU-minutes."]}}